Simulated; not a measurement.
{"formula": "Ti2NbGe2", "space_group": "P4/mbm", "property": "plasma frequency and Fermi velocity", "method": {"name": "r²SCAN", "program": "The DFT code and BoltzTraP2 26.3.1", "known_error": "In our tests on 28 metals, its plasma frequencies missed the measured ones by 13% in the median and were mostly too high, most of all in the magnets Fe and FeSn, at 1.7 and 2.6 times the measured."}, "notes": ["BoltzTraP2 interpolated the bands from 140 irreducible k-points. The sums over the Fermi surface are at 300 K, without spin–orbit coupling. The plasma frequency is Drude's, unscreened. All electrons are taken to have one mean free path λ, which isn't calculated. Correlations that make electrons heavier are left out."], "structure": {"cell": {"a": 6.821, "c": 3.471}, "sites": [["Ti", "4g", 0.1709, 0.6709, 0], ["Nb", "2b", 0, 0, 0.5], ["Ge", "4h", 0.3694, 0.8694, 0.5]], "relaxed_in": "r²SCAN", "starting_structure": "a calculated one from the Open Quantum Materials Database"}, "values": {"plasma_frequency_eV": 3.36, "rms_fermi_velocity_1e5_m_per_s": 3.84, "resistivity_times_mean_free_path_1e-16_ohm_m2": 17.8, "lowest_plasma_frequency_eV": 3.14, "highest_plasma_frequency_eV": 3.76, "resistivity_times_mean_free_path_along_best_axis_1e-16_ohm_m2": 13.6, "resistivity_times_mean_free_path_along_worst_axis_1e-16_ohm_m2": 20.9}, "ground_state": {"method": "r²SCAN", "program": "dft", "energy_above_hull_meV_per_atom": 19, "magnetic_order": "none"}, "notes_on_the_results": {"notes": ["The plasma frequency is 3.14 eV in the ab plane and 3.76 along c, with a root mean square of 3.36. On their own k-mesh, these sums have 0.47 states per eV and atom at the Fermi level.", "The resistivity times λ is 20.9 × 10⁻¹⁶ Ω m² in the ab plane and 13.6 along c, with a harmonic mean of 17.8."]}, "run_times": {"this_property": ["r²SCAN single point with band energies (10 atoms, 256 k-points, bands at 60 k-points): 16 s on 4 vCPUs (AMD EPYC).", "r²SCAN single point with band energies, 2 runs (10 atoms, 256 k-points): 9 s (bands at 140 k-points) and 12 s (bands at 320 k-points) on 16 vCPUs (AMD EPYC).", "BoltzTraP2, band interpolation and Boltzmann transport, 2 runs (10 atoms, 7 bands): 2 s (60 irreducible k-points) and 3 s (140 irreducible k-points) on 4 vCPUs (AMD EPYC).", "Together these used 7.0 vCPU-minutes."]}}